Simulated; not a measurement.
{"formula": "KInGeO4", "space_group": "P2_1/m", "property": "effective masses", "method": {"name": "r²SCAN without spin–orbit coupling or phonons, as the bare bands' conductivity masses, averaged over each edge's carriers at 300 K", "program": "The DFT code and BoltzTraP2 26.3.1", "known_error": "In our tests against HSE06 with spin–orbit coupling, r²SCAN's mean masses were 8% off for the electrons of 12 semiconductors and 13% off for the holes of nine, which were mostly too light."}, "notes": ["A carrier's mass is the harmonic mean over directions.", "The distance to the next band is the least at one k-point, among the states within 0.1 eV of the edge.", "Values are capped at 50 mₑ. A heavier mass is only rough, and the interpolation's noise can make it far too light.", "The remaining notes are on the crystal's structure and ground state.", "The gap in r²SCAN is typically 20 to 30% too narrow, by our tests."], "values": {"electron_mass_mₑ": 0.4, "electron_masses_by_direction_mₑ": {"along a": 0.33, "along b": 0.35, "normal to the ab plane": 0.59}, "electron_density_of_states_mass_mₑ": 0.4, "effective_density_of_conduction_states_at_300_K_per_cm3": 6.4e+18, "conduction_bottom_at": "Γ", "distance_to_the_next_conduction_band_eV": 2.98, "hole_mass_mₑ": 2.3, "hole_masses_by_direction_mₑ": {"along b": 0.81, "at 2° from a": 18, "at 2° from the normal to the ab plane": "over 50"}, "hole_density_of_states_mass_mₑ": 5.5, "effective_density_of_valence_states_at_300_K_per_cm3": 3.2e+20, "valence_top_at": "Γ", "distance_to_the_next_valence_band_eV": 0.33}, "structure": {"cell": {"a": 5.552, "b": 5.713, "c": 7.286, "beta": 109.07}, "sites": [["K", "2e", 0.1936, 0.25, 0.4401], ["In", "2e", 0.3037, 0.25, 0.9613], ["Ge", "2e", 0.7609, 0.25, 0.8432], ["O", "2e", 0.9543, 0.25, 0.6968], ["O", "2e", 0.9884, 0.25, 0.0737], ["O", "4f", 0.4673, 0.522, 0.1789]], "relaxed_in": "r²SCAN", "starting_structure": "a calculated one from the Alexandria database"}, "ground_state": {"method": "r²SCAN", "program": "dft", "energy_above_hull_meV_per_atom": 90, "magnetic_order": "none"}, "notes_on_the_results": {"notes": ["Holes, whose edge lies at Γ: 0.81 mₑ along b, 17.6 at 2° from a and 140 at 2° from the normal to the ab plane, with a harmonic mean of 2.32. Their density-of-states mass, with all bands and valleys, is 5.51 mₑ. At the edge's own wavevector, the next band lies 0.49 eV lower. Among the states within 0.1 eV of the edge, that vertical distance falls to about 0.33 eV."]}, "run_times": {"this_property": ["r²SCAN single point with band energies, 5 runs (14 atoms, 48 k-points): from 9 s to 17 s (both of those: bands at 320 k-points) on 16 vCPUs (Intel Xeon), summing to 65 s.", "r²SCAN single point with band energies (14 atoms, 48 k-points, bands at 14 k-points): 15 s on 4 vCPUs (Intel Xeon).", "BoltzTraP2, band interpolation and Boltzmann transport (14 atoms, 4 bands, 563 irreducible k-points): 27 s on 4 vCPUs (AMD EPYC).", "Together these used 20 vCPU-minutes."]}}